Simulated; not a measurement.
{"formula": "AlPoI", "space_group": "P2_1/c", "property": "Bader charges", "method": {"name": "r²SCAN+rVV10, with Bader's analysis of the density", "program": "our DFT code", "known_error": "In our tests on over 100 crystals, our DFT code's and VASP's mean charges of an element differed by 0.01 e in the median, and by about 0.3 e at most, in perchlorates, where our DFT code's match a calculation with all the electrons."}, "notes": ["A Bader charge is not an oxidation state: in a salt it's usually smaller, and in an alloy it also counts how the atoms share the space.", "Our own script averages the atoms' charges, and gives any maximum of the density on a bond between two like atoms of a non-metal or metalloid to those atoms.", "The values leave out spin–orbit coupling.", "The remaining notes are on the crystal's structure and ground state.", "Rough estimates, from structures that learned potentials relaxed, put some other structures of this formula higher, and DFT didn't calculate them.", "Nearly all the compounds of Po from which the hull is built are copies of like elements' compounds, so a missing competing phase is likelier than usual.", "Without spin–orbit coupling, the gap in r²SCAN+rVV10 of a compound of Pb, Bi or Po can be far wider than the real one, as it is in PbTe and Bi₂Te₃.", "With spin–orbit coupling a gap in r²SCAN+rVV10 is usually too narrow, so it needn't be nearer the real one than the gap without."], "values": {"mean_charges_e": {"Al": 1.88, "Po": -1.14, "I": -0.74}, "mean_basin_volumes_Å3": {"Al": 9.7, "Po": 50.2, "I": 52.0}}, "structure": {"cell": {"a": 8.216, "b": 7.475, "c": 8.167, "beta": 116.8}, "sites": [["Al", "4e", 0.0534, 0.193, 0.411], ["Po", "4e", 0.1704, 0.6542, 0.9201], ["I", "4e", 0.3454, 0.1386, 0.1033]], "relaxed_in": "r²SCAN+rVV10", "starting_structure": "a guess, made by putting other elements into another crystal's structure, with its cell estimated from like compounds, by learned potentials and a fit to DFT's volumes"}, "ground_state": {"method": "r²SCAN+rVV10", "program": "our DFT code", "energy_above_hull_meV_per_atom": 0, "magnetic_order": "none"}, "run_times": {"this_property": ["Our DFT code, r²SCAN+rVV10 single point with Bader charges (12 atoms, 90 k-points): 21 s on 16 vCPUs (Intel Xeon)."]}}